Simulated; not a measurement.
{"formula": "ScSe2", "space_group": "C2/m", "property": "lattice thermal conductivity", "of": {"temperature_K": 600}, "method": {"name": "the phonons' Boltzmann equation with three-phonon, four-phonon and isotope scattering, and wave-like tunnelling between branches, on forces from r²SCAN", "program": "The DFT code, phono3py 4.13 and FourPhonon 1.3, with our own scripts for the force constants", "known_error": "In our test of r²SCAN near 300 K on 7 crystals with such strongly damped phonons, it was typically a factor of 1.4 from the measured value, and mostly too low."}, "notes": ["The conductivity is a mean over directions, for the perfect lattice as it is at 0 K, whether or not that survives to this temperature.", "The force constants were fitted to the forces in 244 randomly displaced supercells, with Born charges found by perturbation theory with r²SCAN.", "The strongest bonds set the cubic forces' share, which says little of a loosely held atom.", "The carriers' medians are weighted by the heat that each mode carries, and that of the free path needn't be the product of the other two. These medians follow whichever modes still carry the heat, so more scattering can raise them.", "Branches are counted from the lowest at each wavevector.", "The phonons' mesh has 2,142 wavevectors, and a listed mode's share of the heat is that of all its equivalent wavevectors together. The modes nearest Γ also stand for the longer waves that the mesh misses, so their shares, and those of the lowest frequencies, depend on the mesh.", "Tunnelling between branches is in the conductivity, and is left out of the shares of the heat and of the medians.", "An element's sites are numbered in the order in which the structure lists them.", "Wavevectors q are in the reciprocal axes of the conventional cell.", "The remaining notes are on the crystal's structure and ground state.", "The gap in r²SCAN is typically 20 to 30% too narrow, by our tests."], "caution": "Some of these results are doubtful; see the notes after them.", "structure": {"cell": {"a": 9.176, "b": 4.151, "c": 7.324, "beta": 95.02}, "sites": [["Sc", "4i", 0.1823, 0, 0.2171], ["Se", "4i", 0.1299, 0, 0.8503], ["Se", "4i", 0.3815, 0, 0.548]], "relaxed_in": "r²SCAN", "starting_structure": "a calculated one from the Alexandria database"}, "values": {"conductivity_W_per_m_K": 2.4, "conductivity_by_axis_W_per_m_K": {"a": 2.4, "b": 2.1, "c": 2.7}, "isotopically_pure_conductivity_W_per_m_K": 2.4, "conductivity_in_100_nm_grains_W_per_m_K": 1.9, "conductivity_by_axis_within_one_100_nm_grain_W_per_m_K": {"a": 1.9, "b": 1.6, "c": 2.1}, "frequency_below_which_heat_is_carried_in_100_nm_grains_cm-1": {"50%": 65, "90%": 138}, "percent_of_heat_by_the_lowest_three_branches_in_100_nm_grains": 70, "lattice_thermal_diffusivity_mm2_per_s": 1.4, "isochoric_heat_capacity_MJ_per_m3_K": 1.76, "heat_carriers": {"median_free_path_nm": 14, "median_speed_km_per_s": 2.5, "median_lifetime_ps": 4.7, "percent_of_heat_capacity_that_carries_half_the_heat": 1.3}, "frequency_below_which_heat_is_carried_cm-1": {"50%": 53, "90%": 125}, "percent_of_heat_by_frequency_cm-1": {"0 to 20": 16, "20 to 40": 22, "40 to 60": 18, "60 to 80": 15, "80 to 100": 11, "100 to 120": 7, "120 to 140": 4, "140 to 160": 3, "over 160": 4}, "percent_of_heat_by_branch": {"1": 26, "2": 28, "3": 23, "4": 5, "5": 6, "6": 3, "7 to 18": 10}, "modes_that_carry_the_most_heat": [{"branch": 2, "at": "q = (0, 1/17, 0)", "equivalent_wavevectors": 2, "frequency_cm-1": 14, "speed_km_per_s": 3.0, "lifetime_ps": 110, "percent_of_heat": 2.2}, {"branch": 1, "at": "q = (0, 0, 1/9)", "equivalent_wavevectors": 2, "frequency_cm-1": 13, "speed_km_per_s": 2.7, "lifetime_ps": 120, "percent_of_heat": 2.0}, {"branch": 3, "at": "q = (0, 1/17, 0)", "equivalent_wavevectors": 2, "frequency_cm-1": 19, "speed_km_per_s": 4.0, "lifetime_ps": 52, "percent_of_heat": 1.8}, {"branch": 3, "at": "q = (0, 1/17, 1/9)", "equivalent_wavevectors": 4, "frequency_cm-1": 33, "speed_km_per_s": 4.7, "lifetime_ps": 19, "percent_of_heat": 1.7}, {"branch": 1, "at": "q = (1/7, 0, 0)", "equivalent_wavevectors": 2, "frequency_cm-1": 14, "speed_km_per_s": 2.7, "lifetime_ps": 86, "percent_of_heat": 1.6}, {"branch": 3, "at": "q = (0, 0, 1/9)", "equivalent_wavevectors": 2, "frequency_cm-1": 24, "speed_km_per_s": 4.8, "lifetime_ps": 28, "percent_of_heat": 1.5}, {"branch": 2, "at": "q = (0, 1/17, 1/9)", "equivalent_wavevectors": 4, "frequency_cm-1": 19, "speed_km_per_s": 3.3, "lifetime_ps": 34, "percent_of_heat": 1.5}, {"branch": 2, "at": "q = (0, 0, 1/9)", "equivalent_wavevectors": 2, "frequency_cm-1": 15, "speed_km_per_s": 3.3, "lifetime_ps": 47, "percent_of_heat": 1.2}], "heat_capacity_weighted_anharmonic_linewidth_percent_of_frequency": 4.1, "cubic_forces_at_classical_thermal_displacements_percent_of_harmonic": 26, "four_phonon_percent_of_heat_carrying_phonons_scattering": 7, "tunnelling_percent_of_conductivity": 8}, "ground_state": {"method": "r²SCAN", "program": "dft", "energy_above_hull_meV_per_atom": 98, "magnetic_order": "none"}, "notes_on_the_results": {"notes": ["The conductivity would be 8% higher without four-phonon scattering, and 1% lower in the relaxation-time approximation.", "Our own correction for the longest sound waves, which phono3py's mesh samples poorly, gives 10% of the conductivity.", "The grains' walls are taken to scatter every phonon. The conductivity in grains includes 0.20 W/(m K) of tunnelling, which was calculated again with the walls' scattering added to the modes' widths. The values by axis within one grain include tunnelling.", "Tunnelling isn't calculated again for the mean values without four-phonon scattering and with one isotope of each element, but is held at 0.19 W/(m K).", "By the fitted force constants, the lowest optical mode at Γ is 80 cm⁻¹, moving the atoms mostly along b, with 71% of its kinetic energy on Se (42% on Se1 and 29% on Se2) and 29% on Sc; and the lowest mode of the waves that double the cell, at q = (0, 0, 1/2), is 47 cm⁻¹, moving the atoms mostly along b, with 80% of its kinetic energy on Se (48% on Se2 and 32% on Se1) and 20% on Sc. A mode can be low because its atoms are heavy, so these shares needn't show which atom is held most loosely.", "At 600 K its phonons are strongly damped. Heat then also shifts their frequencies, which is left out, and can change the value by a third or more.", "A separate calculation of its harmonic spectrum, by frozen waves, found no imaginary mode at its own wavevectors.", "The remaining notes are on the crystal's structure and ground state.", "Another structure of this formula, one from Alexandria in space group C2/m too but with its atoms arranged differently, lies 40 meV per atom below the crystal."]}, "run_times": {"this_property": ["Drawing of randomly displaced supercells: 2 s on 4 vCPUs (AMD EPYC).", "r²SCAN single point, 236 runs: from 11 s (18 atoms, 16 k-points) to 35 s (30 atoms, 12 k-points) on 4 vCPUs (AMD EPYC), summing to 79 min.", "r²SCAN single point, 12 runs: from 9 s (30 atoms, 16 k-points) to 17 s (30 atoms, 3×3×3 k-mesh) on 16 vCPUs (AMD EPYC), summing to 2.5 min.", "r²SCAN DFPT permittivity and Born charges with their ground state (6 atoms, 180 k-points, further k-points of its own for the field's response): 40 s on 16 vCPUs (AMD EPYC).", "phono3py and FourPhonon, phonon Boltzmann transport with three-phonon scattering and randomly sampled four-phonon processes, after a fit of force constants to given forces (6 atoms, 2,142 three-phonon q-points): 7.0 min on 16 vCPUs (AMD EPYC).", "Together these used 8.0 vCPU-hours."]}}